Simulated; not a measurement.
{"formula": "La3Ir2O", "space_group": "C2/c", "property": "plasma frequency and Fermi velocity", "method": {"name": "r²SCAN", "program": "The DFT code and BoltzTraP2 26.3.1", "known_error": "In our tests on 28 metals, its plasma frequencies missed the measured ones by 13% in the median and were mostly too high, most of all in the magnets Fe and FeSn, at 1.7 and 2.6 times the measured."}, "notes": ["BoltzTraP2 interpolated the bands from 580 irreducible k-points. The sums over the Fermi surface are at 300 K, without spin–orbit coupling. The plasma frequency is Drude's, unscreened. All electrons are taken to have one mean free path λ, which isn't calculated. Correlations that make electrons heavier are left out."], "structure": {"cell": {"a": 11.905, "b": 6.365, "c": 7.71, "beta": 102.29}, "sites": [["La", "4e", 0, 0.0783, 0.25], ["La", "8f", 0.1552, 0.4085, 0.6495], ["Ir", "8f", 0.18, 0.0986, 0.0313], ["O", "4e", 0, 0.4447, 0.25]], "relaxed_in": "r²SCAN", "starting_structure": "a calculated one from the Alexandria database"}, "values": {"plasma_frequency_eV": 1.92, "rms_fermi_velocity_1e5_m_per_s": 2.77, "resistivity_times_mean_free_path_1e-16_ohm_m2": 40.6, "lowest_plasma_frequency_eV": 1.7, "highest_plasma_frequency_eV": 2.08, "resistivity_times_mean_free_path_along_best_axis_1e-16_ohm_m2": 35.4, "resistivity_times_mean_free_path_along_worst_axis_1e-16_ohm_m2": 50.2}, "ground_state": {"method": "r²SCAN", "program": "dft", "energy_above_hull_meV_per_atom": 104, "magnetic_order": "none"}, "notes_on_the_results": {"notes": ["The plasma frequency is 2.08 eV at 21° from c, 1.96 along b and 1.70 at 3° from [101], with a root mean square of 1.92. On their own k-mesh, these sums have 0.44 states per eV and atom at the Fermi level.", "The resistivity times λ is 35.4 × 10⁻¹⁶ Ω m² at 19° from [10−1], 38.8 along b and 50.2 at 5° from [101], with a harmonic mean of 40.6."]}, "run_times": {"this_property": ["r²SCAN single point with band energies, 5 runs (12 atoms, 180 k-points): from 18 s (bands at 86 k-points) to 41 s (bands at 320 k-points) on 16 vCPUs (AMD EPYC), summing to 2.5 min.", "BoltzTraP2, band interpolation and Boltzmann transport, 3 runs (12 atoms, 5 bands): from 2 s (224 irreducible k-points) to 3 s (580 irreducible k-points) on 4 vCPUs (Intel Xeon), summing to 8 s.", "Together these used 41 vCPU-minutes."]}}